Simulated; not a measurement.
{"formula": "ZrRhSi", "space_group": "Pnma", "property": "surface energy and work function", "of": {"face": "(0 0 1)", "termination": "Zr, with Si at 0.54 Å beneath it as cut"}, "method": {"name": "r²SCAN on a slab", "program": "dft", "known_error": "In our r²SCAN tests, work functions were 0.2 eV too low on average and up to 0.7 (37 faces of 16 crystals), and five elements' mean surface energies within 21% of measurement; compounds' are untested."}, "notes": ["The surface stress is rough: in our test on one face of a metal, it went from 0.8 to 1.9 N/m with the mesh and the thickness.", "The cut breaks 23.2 Zr–Rh (2.90 to 2.95 Å), 15.5 Zr–Si (2.81 Å), 7.7 Rh–Si (2.52 Å) and 7.7 Zr–Zr (3.42 Å) bonds per nm², for the two new faces together.", "The slab is bare and stoichiometric. A learned potential (PET-OMat) chose its cut and starting positions, from which r²SCAN relaxed it. A reconstruction may have been missed, and no other thickness was tried."], "structure": {"cell": {"a": 6.576, "b": 3.929, "c": 7.43}, "sites": [["Zr", "4c", 0.0176, 0.25, 0.1867], ["Rh", "4c", 0.1471, 0.25, 0.5669], ["Si", "4c", 0.2762, 0.25, 0.8859]], "relaxed_in": "r²SCAN", "starting_structure": "a calculated one from the Open Quantum Materials Database", "slab": {"atoms": 24, "thickness_A": 14.9, "surface_cell": {"a": 3.93, "b": 6.58, "gamma": 90.0}}}, "values": {"surface_energy_J_per_m2": 2.49, "work_function_eV": 3.52, "tensile_surface_stress_averaged_over_directions_N_per_m": 1.5, "outer_atoms_move_out_from_slab_middle_A": {"Zr": -0.22}}, "ground_state": {"method": "r²SCAN", "program": "dft", "energy_above_hull_meV_per_atom": 0, "magnetic_order": "none"}, "notes_on_the_results": {"notes": ["Another cut of this face gives 2.32 J/m²."]}, "run_times": {"this_property": ["The learned potential PET-OMat, first guess at the structure, which DFT may not use (12 atoms): 7 s on 4 vCPUs (Intel Xeon).", "The learned potential PET-OMat, screening and relaxations of candidate slabs, 3 runs (at most 112 atoms): from 40 s (1 face) to 3.1 min (13 faces) on 16 vCPUs (AMD EPYC), summing to 5.0 min.", "r²SCAN relaxation in a fixed cell, 4 runs (cell with vacuum): from 25 s (24 atoms, 50 k-points, 6 steps) to 69 s (24 atoms, 60 k-points, 6 steps) on 16 vCPUs (AMD EPYC), summing to 3.2 min.", "r²SCAN single point, 7 runs: from 15 s (12 atoms, 1,134 k-points) to 63 s (24 atoms, 126 k-points, cell with vacuum) on 16 vCPUs (AMD EPYC), summing to 4.1 min.", "Together these used 3.3 vCPU-hours.", "These runs were for 4 cuts of its faces together."]}}